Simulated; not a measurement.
{"formula": "HfTi2Sb", "space_group": "Cmcm", "property": "phonon-limited electrical resistivity", "method": {"name": "An attempt at harmonic phonons and their coupling to the electrons by linear response in r²SCAN, without spin–orbit coupling, and then at the Boltzmann equation, whose result our own script scales to the converged plasma energy", "program": "dft", "known_error": "In our tests it gave 0.35 to 1.6 times the measured resistivities of 37 compounds, and typically 0.85 times."}, "caution": "Some of these results are doubtful; see the notes after them.", "values": {"resistivity_300K_microohm_cm": null}, "structure": {"cell": {"a": 3.923, "b": 20.227, "c": 3.957}, "sites": [["Hf", "4c", 0, 0.1991, 0.25], ["Ti", "4c", 0, 0.5541, 0.25], ["Ti", "4c", 0, 0.9466, 0.25], ["Sb", "4c", 0, 0.3431, 0.25]], "relaxed_in": "r²SCAN", "starting_structure": "a calculated one from the Alexandria database"}, "ground_state": {"method": "r²SCAN", "program": "dft", "energy_above_hull_meV_per_atom": 0, "magnetic_order": "antiferromagnetic"}, "notes_on_the_results": {"notes": ["No value is given. The ground state has moments, which a run in PBEsol didn't keep, and this calculation is of the crystal without them.", "The run's numbers follow all the same. They may be far off.", "The DFT code relaxed the crystal again in r²SCAN, where its volume is 0.7% smaller. Linear response gave its harmonic phonons and their coupling to the electrons, on a mesh that stands for a supercell 12 Å wide. The electrons' smearing of 0.4 eV, with which the phonons were calculated, can hide a weak charge-density wave. For the sums over the Fermi surface, the phonons and their coupling were interpolated onto a much denser mesh.", "By the Boltzmann equation, phonons give a perfect crystal 51.9 μΩ cm at 300 K, as the inverse of its mean conductivity. It is 42.7 along a, 94.6 along b and 41.9 along c.", "Carriers, in r²SCAN: a plasma energy of 3.22 eV, 0.70 states per eV per atom at the Fermi level, and a root mean square speed of 0.33 × 10⁶ m/s. The plasma energy is a root mean square over directions. It is 3.59 along a, 2.27 along b and 3.62 along c.", "Scattering: λ = 0.45, and λ_tr = 0.49 with each collision counted by how much it turns the current. Half of λ_tr comes from phonons under 20.3 meV. The lifetime, by Drude's formula, is 9.09 fs.", "In μΩ cm, the resistivity is 1207 λ_tr over the square of the plasma energy in eV, times 0.94 for how fully 300 K excites the phonons, and times 0.98 for the rest: the current favours the states that scatter least, and the bands change within kT of the Fermi level. With only the temperature and the phonons' excitation changed, as in Ziman's formula, it rises by 0.373% per K at 300 K, and falls to 7.07 μΩ cm at 77 K, where that formula errs high. Half of the resistivity at 77 K comes from phonons under 15.1 meV.", "The mean free path, weighted by the current, is 3.56 nm. A square wire 8 nm wide along c, the best of three directions at right angles, would have 54.7 μΩ cm, if its walls scatter every electron diffusely. Wires in other directions may differ: in our two tests on cubic metals, they gave up to 7% more in NiAl, and about twice as much in ReO₃.", "By Drude's formula, the resistivity is scaled from the plasma energy on the Fermi surface's mesh to the converged one. The mean free path isn't scaled, and its change with the mesh isn't given. With an eighth of the points on the mesh for the Fermi surface, the resistivity comes out 6% higher, and changes by up to 8% along single directions, and the wire's differs by 2%. That is usually mostly the coarser mesh's own error, and no error bar. The full mesh's density of states is within 3% of the converged one. The phonons' own mesh wasn't refined. The phonons were calculated directly at none of the wavevectors that would double the primitive cell, so an instability there could be missed.", "The remaining notes are on the crystal's structure and ground state.", "Only some starts reach its moments, and DFT often gives such a metal moments that the real one lacks, so this one's may not be real."]}, "run_times": {"this_property": ["r²SCAN single point, 2 runs (8 atoms): 14 s (60 k-points) and 42 s (560 k-points) on 4 vCPUs (Intel Xeon Platinum 8375C).", "r²SCAN relaxation (8 atoms, 240 k-points, 5 steps): 22 s on 4 vCPUs (Intel Xeon 6975P-C).", "r²SCAN DFPT electron–phonon coupling with its ground state, Boltzmann resistivity and Eliashberg equations (8 atoms, 243 k-points, 9-point q-mesh, 4,608-point fine k- and q-mesh): 69 min on 60 vCPUs (AMD EPYC).", "Together these used 69 vCPU-hours."]}}